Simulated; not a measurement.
{"formula": "SnTaV3O12", "space_group": "R3c", "property": "Mössbauer parameters", "of": {"nucleus": "119Sn"}, "method": {"name": "r²SCAN", "program": "dft", "known_error": "In our tests its isomer shifts missed 27 measured ones by 0.12 mm/s on average, and its splittings were typically a quarter off, and too large for tin(II)."}, "notes": ["The parameters are for atoms at rest. Velocities are for the γ ray of 23.87 keV. The splitting has the sign of eQVzz, for the excited level's tabulated quadrupole moment Q of −132 mb (Stone, IAEA, INDC(NDS)-0833, 2021).", "The isomer shift is against CaSnO₃ or SnO₂, from the density at the nucleus by a straight line that is fitted to the measured shifts of 27 sites. How well it ranks similar crystals hasn't been tested.", "Spin–orbit coupling is left out, which can move the gradients at and beside Sn and Ta. In our tests it moved some heavy elements' by next to nothing, and Bi's in Bi₂Se₃ by over half.", "The remaining notes are on the crystal's structure and ground state.", "In our tests on thirteen oxides of pentavalent V, the gap in r²SCAN was from 13% narrower than the measured one to 30% wider, and more often wider."], "values": {"sites": {"Sn": {"isomer_shift_mm_per_s": -0.16, "quadrupole_splitting_mm_per_s": -0.05, "Vzz_1e21_V_per_m2": 0.62, "asymmetry": 0, "Vzz_axis": "along c"}}}, "structure": {"cell": {"a": 9.192, "c": 23.598}, "sites": [["Sn", "6a", 0, 0, 0.0003], ["Ta", "6a", 0, 0, 0.2175], ["V", "18b", 0.0515, 0.3867, 0.2743], ["O", "18b", 0.032, 0.1904, 0.2616], ["O", "18b", 0.0389, 0.1976, 0.5501], ["O", "18b", 0.171, 0.473, 0.6177], ["O", "18b", 0.1777, 0.4791, 0.3315]], "relaxed_in": "r²SCAN", "starting_structure": "a guess, made by putting other elements into another crystal's structure, and relaxing or resizing it with learned potentials"}, "ground_state": {"method": "r²SCAN", "program": "dft", "energy_above_hull_meV_per_atom": 0, "magnetic_order": "none"}, "notes_on_the_results": {"notes": ["By Löwdin's projections, Sn's valence shell holds 0.76 s and 1.39 p electrons, of which the p orbital along the axis of Vzz holds 0.46 electrons, and the two across it 0.46 each on average. These counts move charge from anions to cations, so they compare only between sites with like neighbours, and to about 0.03 electron. In our tests an imbalance of under 0.2 electron followed the gradient poorly. In a few test crystals an s electron was worth about +3.6 mm/s of shift, and a p electron −0.4."]}, "run_times": {"this_property": ["r²SCAN single point with electric field gradients (34 atoms, 4×4×4 k-mesh): 15 s on 16 vCPUs (AMD EPYC).", "r²SCAN single point (34 atoms, 4×4×4 k-mesh): 21 s on 16 vCPUs (AMD EPYC).", "Together these used 9.6 vCPU-minutes."]}}